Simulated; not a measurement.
{"subject": "Diffusion of one Cu adatom on Ni(111) under 3% of biaxial compression", "series": ["Adatoms on Ni(111) under 3% of biaxial compression, in which the adatom changes", "Cu adatoms on Ni(111), under strain, in which the biaxial strain changes"], "substrate": "The cell has Ni₆₄ and one adatom, in 9.75 × 9.75 Å at 60°, and is 22.0 Å high. It was cut from the fcc crystal (a = 3.554 Å in RPBE), with close-packed rows along x, and its lowest 32 atoms are held. In RPBE the slab's moments of over 0.3 μB are all parallel. The clean slab was relaxed in each semilocal method, also from one random shake, which found nothing lower by over 0.02 eV. No other reconstruction was tried, whatever the real face does.", "method": {"RPBE": "Plane-wave PAW in the DFT code, with a cutoff of 420 eV (the middle of a smooth one), 3 × 3 k-points centred on Γ, Gaussian smearing of 0.15 eV extrapolated to zero, and a dipole correction. Spin is collinear, with a free moment. Each site and saddle is converged to 0.03 eV/Å on DFT's own forces, and each saddle's DFT curvature along its path is negative or nearly zero, unless a doubt says otherwise. Forces had an SCF tolerance of 1e-6 eV an atom, which is looser than the default. Each energy had the default, and the program's search for lower electronic states. In a magnetic slab that search keeps the order of the slab's moments.", "r²SCAN+rVV10": "Converged in the same way at its own lattice constant (-2.5%), with a cutoff of 510 eV. Its points began at RPBE's, and it had no search of its own for other sites or paths.", "search": "The learned potential PET-OMat-S v1.0.0, corrected to this case's 9 RPBE points, proposed the structures. From 6 unlike places it found 2 sites and traced 1 path between sites, and 4 exchanges with one surface atom, of which DFT followed the lowest if it came within about 0.6 eV of the hops. Every energy here is DFT's, but which sites a saddle joins, and the stability of each point in other directions, rest on that corrected potential. An exchange that DFT didn't follow can still end far below the adatom's lowest site.", "left_out": "The energies have no zero-point or thermal part, and no spin–orbit coupling. The cell is neutral, and the surface has no defects but those named."}, "known_errors": ["No measurement on a strained, capped, alloyed or partly covered metal was compared. Against 87 measured barriers on flat faces, mostly of metals, r²SCAN+rVV10's median error is 26% (0.08 eV), more often too high than too low, which misses our mark of 20%. Between cases that share an adatom or a substrate and differ by over 0.1 eV, it has the right order in 169 of 186 pairs, with a mean error of 47% of the mean difference. The measurements have errors too, and those of different laboratories sometimes differ severalfold. On the 67 that all three have, the median errors are 25% in r²SCAN+rVV10, 26% in PBEsol and 19% in RPBE.", "Against 26 measured adsorption energies of metal atoms, nearly all on metals, r²SCAN+rVV10's median error is 26% (0.53 eV; always guessing the measured median gives 15%), and it binds too strongly in 21. That misses our mark of 10%.", "A harder search from other starts, begun on another potential, was made for 24 random cases of this sort. It changed none of 31 barriers by over 0.03 eV, and 2 more had a value in only one of the searches. Rearranged structures are only met by chance, and it met one over 0.1 eV below the usual search's lowest in 1 of those cases. In one its lowest site was 1.6 eV (20%) higher.", "In 15 random cases on flat metals, two more layers with a finer k-mesh and more vacuum changed barriers by a mean of 0.01 eV (2% of their mean size) and at most 0.03 eV, and adsorption energies by a mean of 0.04 eV (1% or less of their mean size) and at most 0.14 eV. In 1 case the larger cell gave no barrier. In one more the two cells' lowest sites were unlike structures, 2.8 eV apart.", "In 11 random cases on flat metals, a wider cell changed barriers by a mean of 0.01 eV (3% of their mean size) and at most 0.07 eV, and adsorption energies by a mean of 0.04 eV (1% of their mean size) and at most 0.11 eV. In one more the two cells' lowest sites were unlike structures, 1.1 eV apart."], "meanings": "An adsorption energy is from the clean slab and the free atom, and is negative where the atom binds. A barrier for hopping is the highest saddle on the lowest route that was found from the adatom's lowest site to a copy of it, less that site's energy. A structure counts as rearranged, and not as a site, if an atom of the slab has left its place, or if the adatom lies over 2 Å below where it would touch the slab from above (by covalent radii).", "energies_eV": {"barrier for hopping, in the easiest direction": {"RPBE": 0.05, "r²SCAN+rVV10": 0.064}, "adsorption energy": {"RPBE": -2.52, "r²SCAN+rVV10": -3.31}}, "rates_per_second": {"about": "At 25, 100, 250 and 400 °C, for crossing one copy of that saddle from the site that its barrier counts from, by transition-state theory with no tunnelling or recrossing. Every method takes RPBE's prefactors, which treat the adatom alone, on a held slab, as a quantum harmonic oscillator. The prefactors haven't been checked against measurements, and an error of 0.1 eV in a barrier changes a rate 49-fold at 25 °C and 5.6-fold at 400 °C.", "hopping, in the easiest direction": {"prefactor": "1.7e12, 1.7e12, 1.7e12, 1.7e12 (from vibrations of 2.2, 2.2 and 5.5 THz at the site, and 3.0 and 5.5 THz across the saddle)", "RPBE": "2.4e11, 3.6e11, 5.6e11, 7.1e11", "r²SCAN+rVV10": "1.4e11, 2.3e11, 4.1e11, 5.6e11"}}, "routes_in_RPBE": {"barrier for hopping, in the easiest direction": "Routes of this height span the whole plane. On the corrected potential one of them has 2 moves, of 1.4 and 1.4 Å, and advances by (-2.4, 0.0) Å."}, "sites_and_saddles_in_RPBE": {"lowest site": {"place": "an fcc hollow (above no atom of the second layer)", "nearest_neighbours_A": "3 Ni at 2.41", "height_over_the_clean_slab's_outermost_atom_A": 1.93, "most_displaced_atom_of_the_slab": "Ni, by 0.02 Å", "adatom's_Bader_charge_e": 0.11, "adatom's_Hirshfeld_moment_muB_along_the_top_layer's": 0.05, "change_in_the_work_function_eV": -0.52, "atoms_around_the_adatom_A": "Cu 0.00 0.00 0.00; Ni 0.00 1.43 -1.94; Ni 1.24 -0.72 -1.93; Ni -1.24 -0.72 -1.93; Ni 2.44 1.40 -1.91; Ni -2.44 1.40 -1.91; Ni 0.00 -2.82 -1.91; Ni 1.22 3.52 -1.93; Ni -1.22 3.52 -1.93"}, "saddle of the hop": {"energy_over_the_lowest_site_eV": 0.05, "place": "a bridge", "nearest_neighbours_A": "2 Ni at 2.35, 1 Ni at 2.76", "height_over_the_clean_slab's_outermost_atom_A": 1.93, "most_displaced_atom_of_the_slab": "Ni, by 0.08 Å", "adatom's_Bader_charge_e": 0.11, "adatom's_Hirshfeld_moment_muB_along_the_top_layer's": 0.04, "change_in_the_work_function_eV": -0.51, "adatom's_rough_share_of_the_motion_along_the_path": 0.98, "atoms_around_the_adatom_A": "Cu 0.00 0.00 0.00; Ni 0.60 -1.11 -1.98; Ni -0.66 1.08 -1.98; Ni 1.77 1.03 -1.85; Ni -1.84 -1.06 -1.86; Ni 3.02 -1.08 -1.92; Ni 0.58 3.16 -1.92; Ni -0.64 -3.19 -1.92; Ni -3.09 1.04 -1.92; Ni 0.58 0.34 -4.02; Ni 1.80 -3.19 -1.94; Ni -1.87 3.16 -1.94"}, "other site 1": {"energy_over_the_lowest_site_eV": 0.014, "place": "an hcp hollow (above an atom of the second layer)", "nearest_neighbours_A": "3 Ni at 2.41", "height_over_the_clean_slab's_outermost_atom_A": 1.94, "most_displaced_atom_of_the_slab": "Ni, by 0.02 Å", "adatom's_Bader_charge_e": 0.11, "adatom's_Hirshfeld_moment_muB_along_the_top_layer's": 0.04, "change_in_the_work_function_eV": -0.52, "atoms_around_the_adatom_A": "Cu 0.00 0.00 0.00; Ni -1.23 0.71 -1.94; Ni 1.24 0.71 -1.94; Ni 0.00 -1.43 -1.94; Ni 0.00 2.81 -1.92; Ni -2.44 -1.41 -1.92; Ni 2.44 -1.41 -1.92; Ni 0.00 0.00 -4.02"}}, "clean_surface": {"work_function_eV": {"RPBE": 4.99, "r²SCAN+rVV10": 5.09}, "top_layer's_d_band_centre_from_the_Fermi_level_eV": {"RPBE": {"Ni": -1.49}}, "largest_Hirshfeld_moment_of_an_atom_muB": {"RPBE": 0.68, "r²SCAN+rVV10": 0.79}}, "free_atom": {"moment_muB": {"RPBE": 1.0, "r²SCAN+rVV10": 1.0}}, "run_times": ["r²SCAN+rVV10 relaxation of a bulk metal in the DFT code (1 atoms): 9 s on 8 vCPUs (AMD EPYC).", "r²SCAN+rVV10 relaxation of a clean slab (64 atoms): 324 s on 16 vCPUs (AMD EPYC).", "RPBE relaxation of a bulk metal in the DFT code (1 atoms): 8 s on 8 vCPUs (AMD EPYC).", "RPBE relaxation of a clean slab, 2 runs (64 atoms): 49 to 892 s each on 16 vCPUs (Intel Xeon 6975P-C).", "search for sites and paths on the learned potential PET-OMat-S v1.0.0 (65 atoms): 88 s on 8 vCPUs (AMD EPYC).", "RPBE single points that steer the search in the DFT code, 3 runs (65 atoms): 11 to 15 s each on one H100.", "search for sites and paths on the learned potential PET-OMat-S v1.0.0, corrected to the DFT points so far, 2 runs (65 atoms): 69 to 155 s each on 8 vCPUs (Intel Xeon).", "RPBE points that settle a minimum, and its search for lower states, in the DFT code, 2 runs (65 atoms): 23 to 24 s each on one H100.", "RPBE points that settle a saddle, and its search for lower states, in the DFT code (65 atoms): 26 s on one H100.", "RPBE single point of a clean slab, with the search for lower states, in the DFT code (64 atoms): 245 s on 16 vCPUs (AMD EPYC 9755).", "RPBE states of a free atom in the DFT code (1 atoms): 11 s on 8 vCPUs (AMD EPYC).", "RPBE single points for the adatom's vibrations in the DFT code, 2 runs (65 atoms): 23 to 30 s each on one H100.", "r²SCAN+rVV10 single point of a clean slab, with the search for lower states, in the DFT code (64 atoms): 583 s on 16 vCPUs (AMD EPYC 9755).", "r²SCAN+rVV10 states of a free atom in the DFT code (1 atoms): 30 s on 8 vCPUs (AMD EPYC).", "r²SCAN+rVV10 points that settle a minimum, and its search for lower states, in the DFT code, 2 runs (65 atoms): 33 to 40 s each on one H100.", "r²SCAN+rVV10 points that settle a saddle, and its search for lower states, in the DFT code (65 atoms): 36 s on one H100."]}